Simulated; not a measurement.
{"material": "amorphous C₇₀Si₂₃H₇ at 2.629 g/cm³", "family": "covalent amorphous films", "design": {"base": "C", "second": "H", "second_percent": 7, "third": "Si", "third_percent": 23, "fourth": null, "fourth_percent": 0, "packing": 94}, "nominal_atomic_percent": {"C": 70.0, "H": 7.0, "Si": 23.0}, "method": "Learned potentials (NEPs) cooled 6 melts of about 105 atoms (starting temperature 3900 to 4000 K) at 35 to 140 K/ps, at the design's density. Of several coolings of each, the amorphous one of lowest energy was annealed by the learned potential PET-MAD. The amorphous ones were 4 from NEP89. r²SCAN+rVV10 then relaxed each glass's atoms at 0 K. Springs hindered gas molecules from forming while it was hot, and where there is Si they also hinder any O from bonding to C or H. The density is an input. So fast a quench leaves far more dangling bonds than a real film has, and the composition may really crystallise or unmix. VASP then calculated the cells in r²SCAN+rVV10 at one k-point, without spin. A learned potential proposes how the ions follow a strain or a field, and directions in which it slides are pinned. That can leave one cell's modulus a fifth too high. The moduli are Voigt's averages, an upper bound. Neighbours are counted within 0.4 Å of the sum of their covalent radii but not across four-membered rings, and their means are over the atoms other than hydrogen. The mean bond length averages each kind of bond's median, and leaves out bonds to hydrogen. The formation energy is from the elements' crystals and molecules, with no correction. The electrons' responses are plain r²SCAN's. The spectrum is of independent electrons on a finer mesh, with the empty bands raised by HSE06's shift. The index is at 633 nm, from ε∞ in a finite field, with that spectrum's dispersion.", "check_against_measurements": {"summary": "Against measurements on deposited films, at their measured densities, this method's mean error, and its root-mean-square error in a change, were: Young's modulus 15% high and 31% (9 cases, and 4 with no value); index 31% high and 76% (10 cases, and 7 with no value); dielectric constant κ 4% low and 23% (13 cases, and 1 with no value). Over amorphous materials of all sorts, they were 1% high and 2% for 50 bond lengths, and 1% high and 13% for 53 coordination numbers. The index did no better than predicting no change. No formation energy or thermal conductivity was compared.", "properties": {"Young's modulus": {"bar": "missed, with an error in a change of 31%, against a bar of 22% and 143% for predicting no change", "least_change_taken_as_resolved": "37%"}, "dielectric constant κ": {"bar": "missed, with an error in a change of 23%, against a bar of 15% and 40% for predicting no change", "least_change_taken_as_resolved": "27%"}, "mean bond length": {"bar": "missed, with an error in a change of 2.7% among films, against a bar of 2% and 22% for predicting no change", "least_change_taken_as_resolved": "4%"}, "mean coordination number": {"bar": "missed, with an error in a change of 13% (15% among films), against a bar of 10% and 69% for predicting no change", "least_change_taken_as_resolved": "17%"}}, "failed": {"refractive index": "an error in a change of 76%, against a bar of 3.5% and 18% for predicting no change"}}, "density_g_per_cm3": {"mean": 2.629, "standard_error": 0.0, "cells": 4}, "youngs_modulus_gpa": {"mean": 237.901, "standard_error": 13.892, "cells": 4}, "mean_coordination": {"mean": 3.571, "standard_error": 0.04, "cells": 4}, "mean_bond_length_angstrom": {"mean": 1.718, "standard_error": 0.009, "cells": 4}, "formation_energy_ev_per_atom": {"mean": 0.473, "standard_error": 0.002, "cells": 4}, "pressure_gpa": {"mean": 3.567, "standard_error": 1.588, "cells": 4}, "neighbours": {"C": {"C": {"number": 2.471, "median_distance_angstrom": 1.471}, "H": {"number": 0.085, "median_distance_angstrom": 1.094}, "Si": {"number": 0.85, "median_distance_angstrom": 1.898}}, "H": {"C": {"number": 0.833, "median_distance_angstrom": 1.094}, "Si": {"number": 0.2, "median_distance_angstrom": 1.508}}, "Si": {"C": {"number": 2.594, "median_distance_angstrom": 1.898}, "H": {"number": 0.062, "median_distance_angstrom": 1.508}, "Si": {"number": 1.417, "median_distance_angstrom": 2.374}}}, "notes_on_the_results": {"remarks": ["2 of the 6 melts ended with crystallites or stacked layers, and are left out.", "Cell 2 gave no response to a field. Its ε∞ was very uneven or far too large, as a level in the gap can make it, and is left out.", "Cell 3 gave no response to a field. Its gap in r²SCAN is under 0.25 eV, which is too narrow for a finite field.", "Cell 4 gave no response to a field. Its gap in r²SCAN is under 0.25 eV, which is too narrow for a finite field.", "HSE06's highest filled and lowest empty levels at Γ, which may be a defect's, lie 0.43, 0.69, 0.64 eV apart in the cells. It puts the six levels on each side of the gap 0.44 eV further apart, on average, than r²SCAN does."]}, "run_times": ["melt and quenches on learned NEPs in LAMMPS, and an anneal on PET-MAD-S 1.6, 6 runs (102 to 106 atoms): 4,382 to 6,013 s each on 4 vCPUs (AMD EPYC).", "r²SCAN+rVV10 relaxation in VASP, 4 runs (102 to 106 atoms): 335 to 542 s each on 16 vCPUs (AMD EPYC, Intel Xeon).", "r²SCAN response to a field in VASP (102 atoms): 2,210 s on 16 vCPUs (AMD EPYC).", "r²SCAN+rVV10 force constants in VASP (102 atoms): 514 s on 16 vCPUs (AMD EPYC).", "r²SCAN+rVV10 elastic constants in VASP, 4 runs (102 to 106 atoms): 585 to 1,429 s each on 16 vCPUs (AMD EPYC, Intel Xeon).", "HSE06 levels in VASP, 3 runs (102 to 106 atoms): 55 to 143 s each on 16 vCPUs (AMD EPYC, Intel Xeon).", "r²SCAN optical spectrum in VASP, 3 runs (102 to 106 atoms): 212 to 461 s each on 16 vCPUs (AMD EPYC, Intel Xeon).", "r²SCAN response to a field in VASP, with no result, 2 runs: 41 to 50 s each on 16 vCPUs (AMD EPYC)."]}